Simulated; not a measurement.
{"formula": "Ti3TeS8", "space_group": "R-3m", "property": "large polarons", "method": {"name": "r²SCAN+rVV10, by Fröhlich's model and Feynman's solution of it, from the band masses, the Born charges and the vibrations at Γ, with the response to a field in r²SCAN", "program": "dft", "known_error": "In our tests on six simple semiconductors and halides, the electrons' coupling lay within 20% of the value that follows from measurements in five (listed by Devreese, arXiv:cond-mat/0004497) and was half of it in CuCl (whose measured phonon we took from memory), and holes, edges of d or f bands and compounds of Pb, Bi or Po weren't tested."}, "notes": ["The values leave out spin–orbit coupling.", "The remaining notes are on the crystal's structure and ground state.", "Without spin–orbit coupling, a narrow gap in r²SCAN+rVV10 of a compound of Sb, Te, Hg or Tl can be too wide as well as too narrow."], "structure": {"cell": {"a": 7.069, "c": 17.687}, "sites": [["Ti", "9d", 0.5, 0, 0.5], ["Te", "3b", 0, 0, 0.5], ["S", "6c", 0, 0, 0.2442], ["S", "18h", 0.1582, 0.8418, 0.0871]], "relaxed_in": "r²SCAN+rVV10", "starting_structure": "a calculated one from the Alexandria database"}, "values": {"electron_frohlich_coupling": null, "electron_polaron_binding_meV": null, "electron_polaron_mass_m_e": null, "hole_frohlich_coupling": null, "hole_polaron_binding_meV": null, "hole_polaron_mass_m_e": null, "mean_longitudinal_polar_phonon_meV": null}, "ground_state": {"method": "r²SCAN+rVV10", "program": "dft", "energy_above_hull_meV_per_atom": 60, "magnetic_order": "none"}, "notes_on_the_results": {"notes": ["A vibration at Γ is imaginary, at 62i cm⁻¹, so the crystal would distort. That vibration's kinetic energy is 87% Ti. The model can't be solved with that vibration. ε∞, which doesn't depend on the vibrations, is 14.60.", "The remaining notes are on the crystal's structure and ground state.", "The crystal's relaxation began in space group C2/m with 12 atoms in the primitive cell, and ended within 0.03 Å of the higher symmetry of space group R-3m."]}, "run_times": {"this_property": ["r²SCAN+rVV10 finite-difference Γ-point phonons with their ground state (12 atoms, 144 k-points): 3.3 min on 16 vCPUs (Intel Xeon).", "r²SCAN DFPT permittivity and Born charges with their ground state (12 atoms, 144 k-points, further k-points of its own for the field's response): 89 s on 16 vCPUs (AMD EPYC).", "r²SCAN+rVV10 single point with band energies, 5 runs (12 atoms, 108 k-points): from 5 s to 15 s (both of those: bands at 78 k-points) on 16 vCPUs, summing to 46 s.", "Together these used 89 vCPU-minutes."]}}